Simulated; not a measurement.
{"formula": "Sr3ZnTa2O9", "space_group": "P-3m1", "property": "band gap", "method": {"name": "HSE06, without phonons or spin–orbit coupling, but for the values that name the coupling", "program": "dft", "known_error": "In our tests on 35 oxides of early transition metals to which it gave over 4 eV, HSE06's gap was always wider than the measured one, mostly an edge of absorption, by 1.0 eV on average."}, "notes": ["The change that spin–orbit coupling makes to the gap is from HSE06 made self-consistent with it."], "values": {"band_gap_eV": 5.0, "gap_type": "indirect", "valence_top_at": "A", "conduction_bottom_at": "Γ", "least_direct_gap_eV": 5.29, "least_direct_gap_at": "Γ", "band_gap_with_spin_orbit_eV": 4.91, "least_direct_gap_with_spin_orbit_eV": 5.22}, "structure": {"cell": {"a": 5.668, "c": 6.978}, "sites": [["Sr", "1a", 0, 0, 0], ["Sr", "2d", "1/3", "2/3", 0.34], ["Zn", "1b", 0, 0, 0.5], ["Ta", "2d", "1/3", "2/3", 0.8228], ["O", "3e", 0.5, 0, 0], ["O", "6i", 0.1699, 0.8301, 0.6738]], "relaxed_in": "r²SCAN", "starting_structure": "a calculated one from the Materials Project"}, "ground_state": {"method": "r²SCAN", "program": "dft", "energy_above_hull_meV_per_atom": 0, "band_gap_eV": 3.89, "band_gap_with_spin_orbit_eV": 3.73, "magnetic_order": "none"}, "run_times": {"this_property": ["HSE06 single point with band energies (15 atoms, 36 k-points, bands at 4 k-points): 32 s on 16 vCPUs (AMD EPYC).", "HSE06 single point (15 atoms, 18 k-points): 12 s on 16 vCPUs (Intel Xeon).", "HSE06+SOC single point (15 atoms, 18 k-points): 48 s on 16 vCPUs (AMD EPYC).", "Together these used 25 vCPU-minutes."]}}